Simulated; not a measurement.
{"formula": "Na5Pr4Si4O16F", "space_group": "I-4", "property": "band gap", "method": {"name": "HSE06, without phonons or spin–orbit coupling", "program": "our DFT code"}, "notes": ["HSE06's band edges were sought on its k-mesh, at points where the ground state's bands lie at or near their edges, and where its own levels pointed to a narrower gap. So a place that symmetry doesn't fix is usually taken from those bands, and is only rough.", "Real 4f levels can lie within the gap, and absorb light below it.", "Coordinates of k are in the reciprocal axes of the conventional cell.", "The remaining notes are on the crystal's structure and ground state.", "Pr is calculated as trivalent, with its 4f electrons held in the core, so their moment and levels are left out. Its PAW file is pslibrary's, regenerated with an added f projector that was set by agreement with VASP.", "Pr's filled 4f level can really lie above the anions' bands, and narrow the gap greatly. Pr₂O₃'s measured optical gap is 3.9 eV (quoted by Boust et al., arXiv:2110.00400), while in our test HSE06 gave 5.3 with Pr's 4f shell frozen."], "values": {"band_gap_eV": 6.24, "gap_type": "indirect, but nearly direct", "valence_top_at": "near k = (0, 0, 0.16)", "conduction_bottom_at": "Γ", "least_direct_gap_eV": 6.27, "least_direct_gap_at": "Γ"}, "structure": {"cell": {"a": 12.019, "c": 5.495}, "sites": [["Na", "2a", 0, 0, 0], ["Na", "8g", 0.0885, 0.3947, 0.4839], ["Pr", "8g", 0.1177, 0.8155, 0.48], ["Si", "8g", 0.1008, 0.2478, 0.991], ["O", "8g", 0.0371, 0.2183, 0.7378], ["O", "8g", 0.0452, 0.1832, 0.22], ["O", "8g", 0.1052, 0.3825, 0.0333], ["O", "8g", 0.2018, 0.7715, 0.0493], ["F", "2b", 0, 0, 0.5]], "relaxed_in": "r²SCAN", "starting_structure": "a calculated one from the Materials Project"}, "ground_state": {"method": "r²SCAN", "program": "our DFT code", "energy_above_hull_meV_per_atom": 0, "band_gap_eV": 5.27, "magnetic_order_without_4f_moments": "none"}, "notes_on_the_results": {"notes": ["At their nearest, the two edges' k-points lie 0.19 Å⁻¹ apart."], "on_the_method": {"known_error": "In our tests on 19 crystals other than halides to which it gave over 6 eV, HSE06 missed the measured gap, mostly an edge of absorption, by 0.65 eV on average, and was usually too narrow."}}, "run_times": {"this_property": ["Our DFT code, HSE06 single point with band energies (30 atoms, 24 k-points, bands at 2 k-points): 2.2 min on 16 vCPUs (AMD EPYC)."]}}